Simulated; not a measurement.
{"property": "capture of carriers at a defect's level", "host": "β-Ga₂O₃", "formula": "Ga2O3", "space_group": "C2/m", "defect": "Fe on a site of Ga", "symbol": "Fe_Ga", "level": "(+1/0)", "lies_on": "site 2 of Ga's 2 kinds (6 O at a mean 2.00 Å in the crystal)", "series": ["Capture at the levels of Fe_Ga in β-Ga₂O₃", "Capture at the (+1/0) level of Fe_Ga in β-Ga₂O₃, alone and with a neighbouring defect", "Capture at the (+1/0) level of defects on a site of Ga in β-Ga₂O₃", "Capture at the (+1/0) level of Fe on a cation's site, in several hosts"], "method": "Every value is calculated by DFT, and not measured, in our plane-wave PAW DFT code. Each is under its method's name: the screened hybrid HSE06; DD-r²SCAN, which is r²SCAN with a share of 1/ε∞ = 0.265 of unscreened exact exchange; the middle-range hybrid HISS; or plain r²SCAN, whose gap is too narrow. The cell has 170 sites, on r²SCAN's lattice, with one mean-value k-point and smooth cutoffs centred on 510 eV (HSE06 and HISS) and 540 eV (DD-r²SCAN and r²SCAN). Each charge's start came from a search of many sites, shapes and spins in r²SCAN and HSE06, on an earlier build. HSE06 relaxed those starts. To find two states that a downhill path joins, one charge's structure is then given the other charge and relaxed. Each method relaxed both states at those spins, and followed each along the line through the minima, with closed shells kept unpolarised. Lower electronic states were searched for at both minima's structures, and not at the other points. The points take a looser SCF tolerance than the default, which moved a test's energy by under 0.2 meV. Where the carrier leaves its orbital on the defect, the difference of the two curves is extended as a straight line. Levels have Kumagai and Oba's correction (Phys. Rev. B 89, 195205), and count from that method's own band edges. The ions beyond the cell are added, as a second vibration that a point charge displaces, to the relaxation energies, Huang–Rhys factors, light, barriers and cross-sections. Cross-sections follow Alkauskas, Yan and Van de Walle (Phys. Rev. B 90, 075202), on each method's anharmonic curves. All take HSE06's electron–phonon coupling with the bands within 26 meV of the edge, uncorrected for the cell's charge, and a point charge's Sommerfeld factor at HSE06's harmonic mean mass. That analysis is by our own code. There is no spin–orbit coupling, dispersion term, vibrational entropy or narrowing of the gap by vibrations.", "lab_check": {"result": "This kind missed most of the marks that were set before it was compared with measurements. Only its levels passed. The figures are HSE06's, mostly for Si, Ge and GaN, and no gate oxide or silicon nitride was checked.", "levels": "Passed in HSE06 and DD-r²SCAN, and missed in the other two. 55 of 57 were found, and missed by 0.13 eV on average (10% of the gap), and by up to 0.67. DD-r²SCAN's missed by 0.13, HISS's by 0.18 and r²SCAN's by 0.28. Differences within a host missed by 0.14 eV, which is 90% of their mean size, though those over 0.2 eV had the right sign in 93% of pairs. The only three in oxides (Ga₂O₃ and ZnO) were all about 0.4 eV too shallow (34 to 71% of their depth). HSE06's gaps of GaN and AlN are 8% too narrow, and the other hybrids' 5 to 16% too wide. Oxides' gaps may be further off.", "relaxation_energies": "Missed. 20 were too large by 0.17 eV on average (53% of the measured mean), as an offset and not a factor, and the other hybrids' were larger still. In GaN about 0.07 eV of that comes from how the measured ones are defined. Changes within a host were good to 28%, and those over 0.1 eV had the right sign in 96% of pairs. Ten phonon energies were 37% too low, largely as they leave out the ions beyond the cell.", "light": "Missed. All 16 energies were too low, by 0.45 eV on average (17%; DD-r²SCAN's missed by 12% and HISS's by 11%) and by up to 1.3 in ZnO, though changes over 0.2 eV within a host all had the right sign. Ten widths in GaN were within 11% on average, but their order was unreliable.", "cross_sections": "Missed badly. 30 of 44 got a value. The 16 that release under three times their relaxation energy were off by a median factor of 10, and by up to 10⁵. The other 14 were off by a median factor of about 6,000, and by up to 10¹⁰ or more, nearly all too low, as were all 7 at attractive centres.", "barriers": "Missed. The cross-sections' own had a value for only 11, which missed by 0.02 eV on average, or as much as their size. Of the 16 classical barriers on the curves, 8 were under 0.1 eV, and the rest were 0.12 to 2.3 eV. So a high barrier or a small cross-section here doesn't show that the real capture is slow."}, "known_error": "A random sample, of 69 levels of 25 defects, was repeated in HSE06 in a cell about twice as large, at one k-point. In gaps over 2 eV the levels moved by 0.3% of the gap on average, the relaxation energies by 1.5% of their mean and the barriers by 5% of theirs. In narrower gaps those were 1.3%, 7% and 27%, the last mostly in a few cases. Cross-sections typically moved under twofold, but at worst by over 10⁵ (in Ge). By the later, fuller set of those repeats, about one in nine distances between the minima, and one in seven Huang–Rhys factors, moved by 10% or more. Searching 26 crossings in all coordinates changed their barriers by about 20% of their mean, and lowered 5 by over 0.1 eV. In a small cell, VASP's HSE06 repeated 172 sums of the two relaxation energies to 0.3% of their mean in the wider gaps, and to 0.5% in the narrower. In one more it ended in another electronic state, and was 55% higher. A barrier that rests on an extended curve is rough. Searching 61 defects again, with three times the random moves, found a lower state at 7 of their 183 stable charges (4%).", "definitions": "Q is the mass-weighted distance along the straight line from the higher charge's minimum (x = 0) to the lower's (x = 1). A charge's relaxation energy is its energy at the other's structure above its own minimum. Its phonon energy is from the cell's curvature along Q about that minimum, and its Huang–Rhys factor counts the phonons in its relaxation. A barrier on the curves is the least classical energy at which the two states meet, with the carrier at its band's edge. Tunnelling or a crossing off the line can make a real activation energy far lower, and a repulsive centre's field adds to it. Marcus's is (released − λ)²/4λ, for the mean relaxation energy λ, where the two are within twofold. A capture is inverted if it releases more than the final charge's relaxation energy. Light's energies are vertical ones, between the level and that band's edge. They're given where they lie in the gap and both charges keep the carrier on the defect, and don't show that it glows. A width is at half height, for a Gaussian. It takes one vibration along the line for all those in the cell, and so is narrower than they would give wherever soft and stiff ones both take part. A cross-section is for direct capture by many phonons alone, into one final structure, and is the coefficient over √(3kT/m), with the density-of-states mass. It leaves out capture through excited or hydrogen-like states, other vibrations, Auger capture and light, so a real one can be far larger. The carrier is taken to be in its band, though many oxides trap holes by themselves. A host's atom between the sites, with an empty site beside it, has sometimes just swung aside by about 1 Å, with its bonds whole. A small v is a vacancy.", "notes_with_values_in_HSE06_unless_they_name_another_method": ["In this host HSE06 traps a hole with no defect, about 0.24 eV from its band's edge. So a defect binds one only by as much as its level is deeper than that.", "Some of these results are doubtful; see the notes after them."], "band_gap_eV": {"HSE06": 4.21, "DD-r²SCAN": 5.54, "HISS": 5.39, "r²SCAN": 3.02}, "level_above_valence_band_eV": {"HSE06": 0.65, "DD-r²SCAN": 0.89, "HISS": 0.79, "r²SCAN": 0.49}, "distance_between_the_minima_u½Å": {"HSE06": 2.09, "DD-r²SCAN": 2.07, "HISS": 2.23, "r²SCAN": 1.97}, "longest_move_of_an_atom_Å": {"HSE06": 0.16, "DD-r²SCAN": 0.15, "HISS": 0.16, "r²SCAN": 0.16}, "part_of_each_relaxation_energy_from_ions_beyond_the_cell_eV": 0.3, "states": [{"charge": 1, "net_spin_μB": 4, "structure_in_HSE06": "One Fe lies on a 6-fold site of Ga, with 6 O at 1.83 to 2.16 Å.", "relaxation_is_a_rough_one_from_an_extended_curve_in": "HSE06 and r²SCAN", "relaxation_energy_eV": {"HSE06": 0.96, "DD-r²SCAN": 0.9, "HISS": 1.02, "r²SCAN": 0.84}, "phonon_energy_meV": {"HSE06": 38, "DD-r²SCAN": 37, "HISS": 38, "r²SCAN": 38}, "Huang_Rhys_factor": {"HSE06": 21.0, "DD-r²SCAN": 20.0, "HISS": 23.0, "r²SCAN": 18.0}}, {"charge": 0, "net_spin_μB": 5, "structure_in_HSE06": "One Fe lies on a 6-fold site of Ga, with 6 O at 1.96 to 2.12 Å.", "relaxation_energy_eV": {"HSE06": 1.18, "DD-r²SCAN": 1.16, "HISS": 1.31, "r²SCAN": 1.05}, "phonon_energy_meV": {"HSE06": 40, "DD-r²SCAN": 40, "HISS": 40, "r²SCAN": 39}, "Huang_Rhys_factor": {"HSE06": 26.0, "DD-r²SCAN": 25.0, "HISS": 29.0, "r²SCAN": 23.0}}], "electron_capture": {"reaction": "Fe_Ga(+1) + e⁻ → Fe_Ga(0)", "centre": "attractive", "energy_released_eV": {"HSE06": 3.56, "DD-r²SCAN": 4.65, "HISS": 4.6, "r²SCAN": 2.53}, "Marcus's_barrier_eV": {"HSE06": 1.45, "DD-r²SCAN": "over 2.5", "HISS": "over 2.5", "r²SCAN": 0.66}, "emitted_light_eV": {"HSE06": 2.38, "DD-r²SCAN": 3.48, "HISS": 3.29, "r²SCAN": 1.48}, "its_width_at_0_K_eV": {"HSE06": 0.6, "DD-r²SCAN": 0.6, "HISS": 0.63, "r²SCAN": 0.57}, "doubts_on_the_cross_section": "In HSE06 the capture releases over three times its relaxation energy, where one vibration gives far too little, and other routes usually take over. The coupling along the line is very weak, as it is where symmetry forbids it, so other vibrations, or a band just past the edge, may carry the capture. An attractive centre often captures much faster through its hydrogen-like states.", "direct_multiphonon_cross_section_at_300_K_cm²": {"HSE06": "under 1e-24", "DD-r²SCAN": "under 1e-24", "HISS": "under 1e-24", "r²SCAN": 2.6e-22}, "in_HSE06": {"coupling_eV_per_u½Å": 0.001, "coupling_taken_at": "Fe_Ga(+1)", "Sommerfeld_factor_at_300_K": 7.7}}, "hole_capture": {"reaction": "Fe_Ga(0) + h⁺ → Fe_Ga(+1)", "centre": "neutral", "energy_released_eV": {"HSE06": 0.65, "DD-r²SCAN": 0.89, "HISS": 0.79, "r²SCAN": 0.49}, "barrier_rests_on_an_extended_curve_in": "HSE06, DD-r²SCAN and r²SCAN", "barrier_on_the_curves_eV": {"HSE06": 0.03, "DD-r²SCAN": 0.0, "HISS": 0.02, "r²SCAN": 0.04}, "Marcus's_barrier_eV": {"HSE06": 0.04, "DD-r²SCAN": 0.0, "HISS": 0.03, "r²SCAN": 0.05}, "absorbed_light_that_frees_the_carrier_eV": {"HSE06": 1.83, "DD-r²SCAN": 2.06, "HISS": 2.1, "r²SCAN": 1.54}, "direct_multiphonon_cross_section_at_300_K_cm²": {"HSE06": 1.1e-15, "DD-r²SCAN": 2.9e-15, "HISS": 2e-15, "r²SCAN": 6.4e-16}, "its_range_among_the_hybrids_in_decades": 0.4, "in_HSE06": {"coupling_eV_per_u½Å": 0.012, "coupling_taken_at": "Fe_Ga(+1)", "Sommerfeld_factor_at_300_K": 1.0, "coefficient_at_300_K_cm³_per_s": 6.4e-09, "cross_section_cm²": {"150 K": 1.4e-15, "450 K": 8.9e-16}, "its_activation_energy_near_300_K_eV": -0.01}}, "agreement_between_methods": {"the_level_lies": {"in the gap's lower half": "HSE06, DD-r²SCAN, HISS and r²SCAN"}, "the_lower_barrier_on_the_curves_is": {"the hole's": "HSE06, DD-r²SCAN, HISS and r²SCAN"}, "the_electron's_capture_is": {"inverted": "HSE06, DD-r²SCAN, HISS and r²SCAN"}, "the_hole's_capture_is": {"not inverted": "HSE06, DD-r²SCAN, HISS and r²SCAN"}, "range_of_λ_among_the_hybrids_as_percent_of_its_mean": 12}, "atoms_in_HSE06": {"orbital_that_takes_the_carrier": "By Löwdin's projections at x = 0.5 and one k-point, which can make like atoms differ, it has 26% on Fe1 (mostly d), 18% on O1 (mostly p), 17% on O3 (mostly p), 14% on O4 (mostly p) and 12% on O2 (mostly p), and 2% on the half of the atoms that is furthest from the defect.", "bonds_and_near_distances_that_change_most_Å_from_+1_to_0": ["O4–Fe1 1.956 → 2.123", "O3–Fe1 1.911 → 2.051", "Ga1–O4 2.191 → 2.069", "O1–Fe1 1.834 → 1.955", "Ga2–O1 2.065 → 1.946", "O3–Ga3 2.184 → 2.072"], "columns": "atom | place at x = 0, in Å from the defect's middle | move to x = 1, in Å | moments at x = 0 and 1, in μB | Bader charges likewise", "nearest_atoms": ["Fe1 | 0.00 0.00 0.00 | -0.01 0.02 -0.03 | 3.55 4.24 | 2.04 1.98", "O1 | 0.29 1.43 -1.11 | 0.05 0.13 -0.07 | 0.05 0.14 | -1.17 -1.32", "O2 | -1.84 0.02 -0.32 | -0.10 0.01 -0.02 | 0.06 0.11 | -1.23 -1.32", "O3 | 1.81 0.03 0.61 | 0.10 0.00 0.09 | -0.02 0.09 | -1.23 -1.34", "O4 | -0.18 -1.40 1.36 | 0.01 -0.13 0.06 | -0.01 0.07 | -1.25 -1.34", "O5 | 0.34 -1.53 -1.19 | 0.01 0.01 0.01 | 0.18 0.14 | -1.29 -1.32", "O6 | -0.17 1.59 1.45 | 0.00 -0.03 -0.03 | 0.09 0.07 | -1.33 -1.34", "Ga1 | 0.01 -3.06 -0.05 | -0.02 0.04 0.06 | 0.01 0.01 | 2.05 2.05", "Ga2 | -0.02 3.09 0.08 | 0.01 -0.02 -0.08 | 0.01 0.01 | 2.05 2.05", "Ga3 | 1.70 1.59 2.13 | 0.02 -0.04 -0.04 | 0.01 0.01 | 2.05 2.05"]}, "curves_in_HSE06": {"columns": "x | Q in u½Å | the cell's energy in eV above its own minimum, of Fe_Ga(+1) | of Fe_Ga(0). Brackets mark a point that the curve leaves out, as one charge's electrons are changing their state there or before it, and a dash one that wasn't obtained.", "points": ["-1.23 | -2.57 | 1.428 | 4.920", "-0.84 | -1.76 | 0.626 | 3.232", "-0.44 | -0.92 | 0.160 | 1.902", "0.00 | 0.00 | 0.000 | 0.881", "0.25 | 0.52 | 0.046 | 0.486", "0.50 | 1.04 | 0.176 | 0.212", "0.75 | 1.57 | 0.379 | 0.052", "1.00 | 2.09 | (0.625) | 0.000", "1.41 | 2.94 | (0.871) | 0.134", "1.87 | 3.90 | – | 0.592", "2.35 | 4.90 | – | 1.394", "2.85 | 5.96 | – | 2.597"]}, "host_crystal": {"primitive_cell_Å": ["0.0000 3.0398 0.0000", "-1.3888 0.0000 5.6410", "6.1283 -1.5199 0.0022"], "supercell_matrix": [[-2, -2, -1], [-4, 1, 0], [1, -1, -2]], "nearest_image_Å": 12.6, "means_over_directions_in_r²SCAN": {"optical_permittivity": 3.78, "static_permittivity": 11.0, "mean_longitudinal_optical_phonon_meV": 80}, "masses_of_one_band_and_valley_in_HSE06": {"electron": {"density_of_states": 0.27, "harmonic_mean": 0.27}, "hole": {"density_of_states": 3.7, "harmonic_mean": 3.6}}}, "notes_on_the_results": {"notes_with_values_in_HSE06_unless_they_name_another_method": ["In the search for starts Fe_Ga(+1) had another spin within 0.1 eV, so its spin is undecided.", "In r²SCAN the search's lowest Fe_Ga(+1) had a net spin of 2 μB, but that method's values here are at HSE06's spin.", "In DD-r²SCAN the carrier changes its orbital on the defect between the minima. The curves keep to one orbital, so barriers beyond that change are less sure."]}, "run_times": ["HSE06 relaxation and search for lower electronic states in our DFT code, 3 runs (170 atoms): 33 to 38 s each on one H200.", "HSE06 in our DFT code: both charges' relaxations, the points of both curves, and the searches for lower electronic states (170 atoms): 290 s on one H200.", "HSE06 relaxation of the perfect supercell, and band edges in the primitive cell, in our DFT code (170 atoms): 19 s on one H200.", "HSE06 electron–phonon couplings with the band edges in our DFT code (170 atoms): 194 s on one H200.", "DD-r²SCAN in our DFT code: both charges' relaxations, the points of both curves, and the searches for lower electronic states (170 atoms): 384 s on one H200.", "DD-r²SCAN relaxation of the perfect supercell, and band edges in the primitive cell, in our DFT code (170 atoms): 17 s on one H200.", "HISS in our DFT code: both charges' relaxations, the points of both curves, and the searches for lower electronic states (170 atoms): 348 s on one H200.", "HISS relaxation of the perfect supercell, and band edges in the primitive cell, in our DFT code (170 atoms): 51 s on one H200.", "r²SCAN in our DFT code: both charges' relaxations, the points of both curves, and the searches for lower electronic states (170 atoms): 835 s on 32 vCPUs (AMD EPYC).", "r²SCAN relaxation of the perfect supercell, and band edges in the primitive cell, in our DFT code (170 atoms): 20 s on 32 vCPUs (AMD EPYC)."]}